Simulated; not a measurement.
{"formula": "Li2CaNpCl8", "space_group": "P-1", "property": "orbital make-up of the electronic states", "method": {"name": "r²SCAN+U (U = 1 eV on Np), with Löwdin's projections of the states", "program": "dft", "known_error": "We haven't tested it with a U on an f shell, and without a U another choice of orbitals often changes a share by 10 to 60% of itself, and typically moves a centre by 0.1 eV, or by 0.3 for an early metal's d and 0.7 for a metal's p."}, "notes": ["The DFT code projects the states on free atoms' orbitals, made orthogonal by Löwdin's method, and our own script averages over energy, so counts and shares are approximate.", "A shell's centre is the mean energy of the middle 80% of its filled states, over all its element's atoms, and its marks are the means around their 10% and 90% points. Its count includes its share of the bonds, so a formally empty shell has one too.", "Energies are from the valence-band top, and states are counted down to −12 eV, or −17 for Np 6d and Cl 3p. A shell may have gaps between its marks, so its centre is a mean and needn't be a level. Weight in a distant band can pull a mark far out, and the centre too.", "The U lowers the filled states of the shell that it acts on and raises the empty ones, so these figures depend on its size.", "In reality the 5f states of Np are much changed by spin–orbit coupling and by correlation, which are left out, so their figures are only a rough guide.", "The shares of the highest filled and the lowest empty state are means over any states that are degenerate with them. Those within 0.3 eV can differ, since a flatter band nearby can outweigh that state.", "The rest of the states lies in shells that aren't named, such as most elements' outer s, or in no orbital, as between the atoms. Most metals' empty p shells aren't projected on, so their neighbours' counts and shares take in part of that weight.", "The empty d shell of Ca is projected on for the shares, and not for the counts.", "The d shells of Ca and Np are wide enough to take in part of the neighbours' states, so their weight in the filled states can be too high.", "The remaining notes are on the crystal's structure and ground state.", "The ground state's moments on neptunium are the spins alone, without the orbital moments that spin–orbit coupling brings. The real moments on neptunium, and their order, may be quite different, or they may vanish.", "r²SCAN+U can choose the wrong magnetic order, or give one to a crystal that really has none."], "caution": "The crystal's structure or ground state is in some doubt; see the notes after the results.", "values": {"filled_shells": {"Np 6d": {"electrons_per_atom": 2.1, "centre_eV": null, "lower_mark_eV": null, "upper_mark_eV": -1.7}, "Np 5f": {"electrons_per_atom": 3.8, "centre_eV": -0.81, "lower_mark_eV": -1.8, "upper_mark_eV": -0.1}, "Cl 3p": {"electrons_per_atom": 5.5, "centre_eV": -1.43, "lower_mark_eV": -2.6, "upper_mark_eV": -0.4}}, "shares_within_0.3_eV_of_the_valence_band_top_percent": {"Cl 3p": 58, "Np 5f": 41, "the rest": 1}, "shares_within_0.3_eV_of_the_conduction_band_bottom_percent": {"Np 5f": 84, "Cl 3p": 14, "the rest": 2}, "shares_of_the_highest_filled_state_percent": {"Cl 3p": 51, "Np 5f": 49, "the rest": 1}, "shares_of_the_lowest_empty_state_percent": {"Np 5f": 87, "Cl 3p": 9, "Ca 3d": 2, "the rest": 2}, "other_spins_edge_below_the_valence_band_top_eV": 0.22, "other_spins_edge_above_the_conduction_band_bottom_eV": 0.73, "top_and_bottom_have_opposite_spins": false}, "structure": {"cell": {"a": 6.478, "b": 6.612, "c": 8.234, "alpha": 73.76, "beta": 89.72, "gamma": 78.22}, "sites": [["Li", "2i", 0.4534, 0.3637, 0.1743], ["Ca", "1a", 0, 0, 0], ["Np", "1b", 0, 0, 0.5], ["Cl", "2i", 0.1143, 0.2245, 0.6859], ["Cl", "2i", 0.1173, 0.2382, 0.2076], ["Cl", "2i", 0.3703, 0.7504, 0.5526], ["Cl", "2i", 0.3818, 0.7372, 0.0522]], "relaxed_in": "r²SCAN+U (U = 1 eV on Np)", "starting_structure": "a calculated one from the Alexandria database"}, "ground_state": {"method": "r²SCAN+U", "program": "dft", "energy_above_hull_meV_per_atom": 24, "magnetic_order": "ferromagnetic", "kind_of_order_is_decided_in_this_method": false}, "notes_on_the_results": {"notes": ["Part of Np 6d lies far down, among the s bands, which pull its lower mark down to −13.9 eV, and can pull its centre too, which comes out at −4.45 eV, so neither is given as a value.", "The remaining notes are on the crystal's structure and ground state.", "The magnetic order is undecided, since the lowest states are too close to rank with confidence.", "The electrons with a U may settle in several states, and this is the lowest that a search found in this cell."]}, "run_times": {"this_property": ["r²SCAN+U single point with density of states, 2 runs (12 atoms, 4×4×4 k-mesh, 567-point k-mesh for the density of states, spin-polarised): 2.3 to 2.4 min each on 16 vCPUs (Intel Xeon).", "Of these, the runs added for the analysis of the shells (methods run: r²SCAN+U) used 37 vCPU-minutes.", "Of these, the runs added for the analysis of the band edges (methods run: r²SCAN+U) used 39 vCPU-minutes.", "A calculation may also rest on runs that weren't added for it."]}}